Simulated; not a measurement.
{"formula": "HgInF6", "space_group": "P-1", "property": "magnetic ground state among collinear orders", "method": {"name": "r²SCAN", "program": "dft", "known_error": "On insulators without a U in our tests, it told rightly whether a magnet has a net moment or is an antiferromagnet in 124 of 135, missed measured ordered moments by 0.4 μB on average, and gave an order to 9 of 22 that really have none. Its competing phases and elements may have used any of our builds. Put on one zero, their energies agreed within 0.13 meV per atom in nine of ten, but about one magnetic run in fifty ended in another state."}, "notes": ["The moments are spins alone, and a site's is that within a sphere whose radius is about 0.4 of its atom's shortest bond.", "A label such as F1 counts that element's sites, in the structure's order.", "The values with spin–orbit coupling rest on a further run, with no atom moved and the spins started along c. All the others leave it out."], "caution": "Some of these results are doubtful; see the notes after them.", "values": {"magnetic_order": "antiferromagnetic", "kind_of_order_is_decided_in_this_method": true, "net_moment_μB_per_formula_unit": 0.0, "site_moments_μB": {"Hg": [0.34, -0.34], "F1": [0.15, -0.15], "F2": [0.15, -0.15]}, "with_spin_orbit": {"sizes_of_spin_moments_μB": {"Hg": 0.33}}, "without_it_on_the_same_k_points": {"sizes_of_spin_moments_μB": {"Hg": 0.34}}, "list_of_orders": [{"order": "the ground state's order (spins opposed in all of the Hg–Hg pairs at 5.09 Å, none at 5.22 Å and all at 5.77 Å)", "energy_meV_per_magnetic_atom": -1.8}, {"order": "spins opposed in none of the Hg–Hg pairs at 5.09 Å, none at 5.22 Å and all at 5.77 Å", "energy_meV_per_magnetic_atom": -0.6}, {"order": "spins opposed in none of the Hg–Hg pairs at 5.09 Å, all at 5.22 Å and none at 5.77 Å", "energy_meV_per_magnetic_atom": -0.6}, {"order": "spins opposed in all of the Hg–Hg pairs at 5.09 Å, all at 5.22 Å and none at 5.77 Å", "energy_meV_per_magnetic_atom": -0.4}, {"order": "parallel spins", "energy_meV_per_magnetic_atom": 0}]}, "structure": {"cell": {"a": 5.09, "b": 5.224, "c": 5.769, "alpha": 89.07, "beta": 65.05, "gamma": 61.58}, "sites": [["Hg", "1a", 0, 0, 0], ["In", "1g", 0, 0.5, 0.5], ["F", "2i", 0.146, 0.1068, 0.254], ["F", "2i", 0.1747, 0.2379, 0.7464], ["F", "2i", 0.4631, 0.4295, 0.2683]], "relaxed_in": "r²SCAN", "starting_structure": "a calculated one from the Alexandria database"}, "ground_state": {"method": "r²SCAN", "program": "dft", "energy_above_hull_meV_per_atom": 77}, "notes_on_the_results": {"notes": ["By their coarse meshes of k-points, the list's energies can be several meV off.", "Spins are opposed in all of the Hg–Hg pairs at 5.09 Å and in none at 5.22 Å. The spins form alternating (101) layers, 4.2 Å apart.", "This is the lowest state found from nine collinear starts. The list's distances and energies, per Hg, are from rougher runs with fewer k-points, on the structure relaxed from parallel spins. With the two compared states relaxed and with the full k-points, this state lies 1.8 meV per Hg below parallel spins. The list leaves out further states, from +1.4 up.", "At its size, the gap in r²SCAN is typically 20 to 40% too narrow, by our tests, and can be under half the real one."]}}